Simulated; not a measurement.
{"formula": "GdIrSi3", "space_group": "I4mm", "property": "magnetic moments under pressure", "method": {"name": "r²SCAN, from cells of slightly less and more volume with the shape and atoms relaxed, at 0 K", "program": "dft", "known_error": "In our tests of r²SCAN on three strongly magnetic metals, the net moment's fall with pressure was within 12% of the measured one in two of them, but three times too small in YFe₂, and in 29 crystals whose d ln m/d ln V was 1 or more, another meta-GGA found no magnetic order in half, and typically differed by a factor of two in the rest."}, "notes": ["The values leave out spin–orbit coupling.", "The remaining notes are on the crystal's structure and ground state.", "r²SCAN can choose the wrong magnetic order in a metal."], "structure": {"cell": {"a": 4.189, "c": 9.799}, "sites": [["Gd", "2a", 0, 0, 0], ["Ir", "2a", 0, 0, 0.344], ["Si", "2a", 0, 0, 0.5821], ["Si", "4b", 0, 0.5, 0.2328]], "relaxed_in": "r²SCAN", "starting_structure": "a calculated one from the Materials Project"}, "values": {"log_moment_slope_with_log_volume": 0.0, "hydrostatic_bulk_modulus_GPa": 136}, "ground_state": {"method": "r²SCAN", "program": "dft", "energy_above_hull_meV_per_atom": 0, "magnetic_order": "antiferromagnetic"}, "notes_on_the_results": {"notes": ["With 2% less and more volume (steps of 0.02 in ln V), and the shape and atoms relaxed, in the same magnetic order, the pressure changes by +2.85 and −2.61 GPa, which is a bulk modulus of 136 GPa. Each 1% of volume changes a by 0.38% and c by 0.25%.", "The integral of the spin density's size, which is 1.46 μB per atom, changes by 0.00% when squeezed and by 0.00% when stretched, so d ln m/d ln V is 0.00."]}, "run_times": {"this_property": ["r²SCAN relaxation in a fixed cell, 5 runs (10 atoms, 576 k-points, spin-polarised): from 21 s (2 steps) to 32 s (4 steps) on 16 vCPUs (AMD EPYC), summing to 2.2 min."]}}